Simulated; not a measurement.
{"formula": "GeO2", "space_group": "P3_121", "property": "a dopant's or impurity's charge states, levels and formation energy", "of": {"defect": "interstitial Cr"}, "series": ["Guests between the atoms in GeO2 (P3_121)", "Cr between the atoms in different crystals"], "results": {"r²SCAN": {"method": {"name": "r²SCAN supercell at one k-point, searched from several starting structures in PBEsol, corrected for its size, and set against HSE06's band edges", "program": "VASP 6.6.1 for the supercells and the alignment of the band edges, and our DFT code for the host's permittivities, gap in HSE06 and competing phases, with our own scripts for the search, the relaxations and the size correction", "known_error": "As it's run here, against 10 measured levels of interstitials (all in Si or Ge), this method was 0.08 eV off on average, or 7% of the gap (18% at worst), where guessing mid-gap is 27% off. Any that it didn't find in the gap (2) count as at its edge. That passed our mark. The tests of the method as it's run here weren't blind: the calculation, and our rules for which values count, were refined after results on those cases had been seen, though nothing was fitted to them. Formation energies were checked only for 8 interstitial 3d metals in Si, and were 0.43 eV (16%) from measured ones on average, and mostly too low.", "formation_energies": "They are VASP's, and aren't shifted to our DFT code's, since no repeat in that code gave one. Only one of the host's elements is set by our DFT code's formation energy of the host. VASP's PAW files here are lighter, and on 247 binary compounds such files' formation energies differed from our DFT code's by 2% on average, but by up to 0.6 eV an ion in oxides."}, "values": {"stable_charges": null, "transition_levels": null, "formation_energy_with_fermi_level_at_valence_band_top_eV": null, "formation_energy_with_fermi_level_in_mid_gap_eV": null}}, "HSE06": {"method": {"name": "HSE06 supercell at one k-point, with the atoms relaxed from where r²SCAN left them after a search in PBEsol, and also from where the other hybrid did, and corrected for its size", "program": "Our DFT code, after the semilocal runs in VASP 6.6.1, with our own scripts for the search, the relaxations and the size correction", "known_error": "As it's run here, against 9 measured levels of interstitials (all in Si or Ge), this method was 0.13 eV off on average, or 12% of the gap (28% at worst), where guessing mid-gap is 26% off. Any that it didn't find in the gap (2) count as at its edge. That missed our pass mark, since it lacked over a fifth of the levels. It gave no value for 1 more. The tests of the method as it's run here weren't blind: the calculation, and our rules for which values count, were refined after results on those cases had been seen, though nothing was fitted to them."}, "values": {"stable_charges": null, "transition_levels": null}}, "DD-RSH-CAM": {"method": {"name": "DD-RSH-CAM supercell at one k-point, with the atoms relaxed from where r²SCAN left them after a search in PBEsol, and also from where the other hybrid did, and corrected for its size", "program": "Our DFT code, after the semilocal runs in VASP 6.6.1, with our own scripts for the search, the relaxations and the size correction", "known_error": "As it's run here, against 9 measured levels of interstitials (all in Si or Ge), this method was 0.23 eV off on average, or 20% of the gap (54% at worst), and mostly too high, where guessing mid-gap is 26% off. Any that it didn't find in the gap (2) count as at its edge. That missed our pass mark, since it lacked over a fifth of the levels. It gave no value for 1 more. The tests of the method as it's run here weren't blind: the calculation, and our rules for which values count, were refined after results on those cases had been seen, though nothing was fitted to them."}, "values": {"stable_charges": null, "transition_levels": null}}}, "agreement": "No functional gave this defect settled charges or levels, so there are none to compare.", "explaining_quantities": {"about": "These are for the first supercell, and the charges that came out stable, except those whose energy is only an estimate. Each functional relaxes from the last one's structure, and stops once it's predicted to gain under 8 meV more (16 in r²SCAN, after its first step), so distances may be a few hundredths of an Å off its own minimum, or still the last one's. One k-point can split bonds that should be equal, by as much as 6% for a soft centre in a narrow gap, and so a splitting of that size doesn't show a real distortion. A guest's move off its site may be false too. Orbitals are Kohn–Sham ones at the supercell's one k-point, which misses the band edges, and count from that functional's own valence-band top with no correction for the cell's charge, so they aren't transition levels. The nearest atoms needn't all be bonded.", "host_band_edges_on_r²SCAN's_structure_with_the_mean_potentials_aligned": {"r²SCAN": {"valence_band_top_eV": 0.0, "conduction_band_bottom_eV": 4.24}, "HSE06": {"valence_band_top_eV": -0.88, "conduction_band_bottom_eV": 4.61}}, "r²SCAN": {"moments_and_shares": "within VASP's atomic spheres", "by_charge": {"+5": {"is_settled": false, "nearest_atoms_Å": {"O": [1.67, 1.69, 1.74, 1.94]}, "largest_move_of_a_host_atom_Å": 1.39, "the_cell's_moment_μB": 1, "moment_on_the_guest_μB": 1.01, "highest_filled_orbital": {"eV": 0.39, "percent_on_the_guest": 54}, "lowest_empty_orbital": {"eV": 1.49, "percent_on_the_guest": 67}}, "+3": {"is_settled": false, "nearest_atoms_Å": {"O": [2.0, 2.0, 2.02, 2.02, 2.04, 2.04]}, "largest_move_of_a_host_atom_Å": 0.72, "the_cell's_moment_μB": 3, "moment_on_the_guest_μB": 2.63, "highest_filled_orbital": {"eV": 0.16, "percent_on_the_guest": 72}, "lowest_empty_orbital": {"eV": 3.06, "percent_on_the_guest": 77}}, "+2": {"is_settled": false, "nearest_atoms_Å": {"O": [2.02, 2.07, 2.15, 2.19, 2.24, 2.4]}, "largest_move_of_a_host_atom_Å": 0.6, "the_cell's_moment_μB": 4, "moment_on_the_guest_μB": 3.36, "highest_filled_orbital": {"eV": 2.82, "percent_on_the_guest": 85}, "lowest_empty_orbital": {"eV": 4.21, "percent_on_the_guest": 4}}, "-1": {"is_settled": false, "nearest_atoms_Å": {"O": [1.87, 2.09, 2.11, 2.19]}, "largest_move_of_a_host_atom_Å": 1.73, "the_cell's_moment_μB": 3, "moment_on_the_guest_μB": 2.7, "highest_filled_orbital": {"eV": 2.24, "percent_on_the_guest": 20}, "lowest_empty_orbital": {"eV": 4.56, "percent_on_the_guest": 9}}}}, "HSE06": {"moments_and_shares": "Hirshfeld's and Voronoi's, in our DFT code", "by_charge": {"+3": {"is_settled": false, "nearest_atoms_Å": {"O": [2.0, 2.0, 2.02, 2.02, 2.04, 2.04]}, "largest_move_of_a_host_atom_Å": 0.68, "the_cell's_moment_μB": 3, "moment_on_the_guest_μB": 2.77, "highest_filled_orbital": {"eV": -0.05, "percent_on_the_guest": 0}, "lowest_empty_orbital": {"eV": 4.46, "percent_on_the_guest": 71}}, "+2": {"is_settled": false, "nearest_atoms_Å": {"O": [1.99, 1.99, 2.23, 2.23]}, "largest_move_of_a_host_atom_Å": 0.51, "the_cell's_moment_μB": 4, "moment_on_the_guest_μB": 3.69, "highest_filled_orbital": {"eV": 1.53, "percent_on_the_guest": 82}, "lowest_empty_orbital": {"eV": 5.7, "percent_on_the_guest": 14}}, "0": {"is_settled": false, "nearest_atoms_Å": {"O": [1.85, 2.13, 2.14, 2.35]}, "largest_move_of_a_host_atom_Å": 1.03, "the_cell's_moment_μB": 4, "moment_on_the_guest_μB": 3.63, "highest_filled_orbital": {"eV": 3.38, "percent_on_the_guest": 51}, "lowest_empty_orbital": {"eV": 6.08, "percent_on_the_guest": 1}}, "-1": {"is_settled": false, "nearest_atoms_Å": {"O": [1.86, 2.09, 2.13, 2.23]}, "largest_move_of_a_host_atom_Å": 1.79, "the_cell's_moment_μB": 3, "moment_on_the_guest_μB": 2.99, "highest_filled_orbital": {"eV": 2.78, "percent_on_the_guest": 21}, "lowest_empty_orbital": {"eV": 6.09, "percent_on_the_guest": 10}}}}, "DD-RSH-CAM": {"moments_and_shares": "Hirshfeld's and Voronoi's, in our DFT code", "by_charge": {"+5": {"is_settled": false, "nearest_atoms_Å": {"O": [1.72, 1.73, 1.91, 1.95, 2.04]}, "largest_move_of_a_host_atom_Å": 1.42, "the_cell's_moment_μB": 1, "moment_on_the_guest_μB": 2.08, "highest_filled_orbital": {"eV": 0.23, "percent_on_the_guest": 0}, "lowest_empty_orbital": {"eV": 6.07, "percent_on_the_guest": 36}}, "+3": {"is_settled": false, "nearest_atoms_Å": {"O": [2.0, 2.0, 2.0, 2.01, 2.03, 2.03]}, "largest_move_of_a_host_atom_Å": 0.66, "the_cell's_moment_μB": 3, "moment_on_the_guest_μB": 2.81, "highest_filled_orbital": {"eV": -0.07, "percent_on_the_guest": 0}, "lowest_empty_orbital": {"eV": 7.68, "percent_on_the_guest": 71}}, "+2": {"is_settled": false, "nearest_atoms_Å": {"O": [1.98, 1.99, 2.28, 2.33]}, "largest_move_of_a_host_atom_Å": 0.48, "the_cell's_moment_μB": 4, "moment_on_the_guest_μB": 3.74, "highest_filled_orbital": {"eV": 0.61, "percent_on_the_guest": 71}, "lowest_empty_orbital": {"eV": 8.51, "percent_on_the_guest": 8}}, "0": {"is_settled": false, "nearest_atoms_Å": {"O": [1.86, 2.12, 2.16, 2.38]}, "largest_move_of_a_host_atom_Å": 1.09, "the_cell's_moment_μB": 4, "moment_on_the_guest_μB": 3.71, "highest_filled_orbital": {"eV": 3.87, "percent_on_the_guest": 26}, "lowest_empty_orbital": {"eV": 8.88, "percent_on_the_guest": 1}}, "-1": {"is_settled": false, "nearest_atoms_Å": {"O": [1.87, 2.08, 2.16, 2.22]}, "largest_move_of_a_host_atom_Å": 1.9, "the_cell's_moment_μB": 3, "moment_on_the_guest_μB": 3.23, "highest_filled_orbital": {"eV": 3.84, "percent_on_the_guest": 17}, "lowest_empty_orbital": {"eV": 8.76, "percent_on_the_guest": 32}}}}}, "structure": {"host": {"relaxed_in": "r²SCAN", "relaxed_by": "our DFT code", "cell": {"a": 4.988, "c": 5.674}, "sites": [["Ge", "3a", 0.4511, 0, "1/3"], ["O", "6c", 0.093, 0.6968, 0.4232]], "starting_structure": "a measured one from the Crystallography Open Database"}, "defect_in_r²SCAN": {"supercell_vectors_Å": [[-4.988, -8.639, 0.0], [-9.975, 0.0, 0.0], [0.0, 0.0, -11.349]], "the_16_nearest_atoms_from_the_guest_by_charge_Å": {"+5, not settled": [["O", -0.04, 1.08, 1.28], ["O", -1.34, 0.63, -0.82], ["O", 1.01, 0.15, -1.41], ["O", -0.79, -1.73, 0.33], ["O", 2.06, -0.29, 0.89], ["Ge", 0.26, 0.31, -3.07], ["Ge", 0.69, 2.8, 1.37], ["Ge", -2.24, -1.67, 1.57], ["Ge", -3.11, 0.68, -0.38], ["O", 2.04, 2.52, 0.26], ["Ge", 3.07, 1.13, 0.47], ["O", -1.16, -1.27, 2.89], ["O", -0.87, -1.02, -3.11], ["Ge", -0.22, -3.4, -0.33], ["O", -3.31, -0.44, 0.98], ["O", 1.44, -3.08, -0.77]], "+3, not settled": [["O", -0.1, 1.59, 1.21], ["O", -1.33, 0.88, -1.21], ["O", 1.0, 0.41, -1.71], ["O", -0.85, -0.66, 1.71], ["O", -0.92, -1.76, -0.48], ["O", 1.98, -0.08, 0.49], ["Ge", -2.2, -1.53, 0.81], ["Ge", 2.42, 1.15, -0.8], ["Ge", -0.33, 0.71, 2.81], ["Ge", -0.44, 0.64, -2.81], ["O", -3.35, -0.29, 0.35], ["O", 1.92, 2.76, -0.35], ["Ge", -3.12, 0.91, -0.94], ["Ge", 0.77, 3.16, 0.93], ["Ge", 3.04, -1.49, 0.98], ["Ge", -0.23, -3.38, -0.98]], "+2, not settled": [["O", 1.92, 0.21, 0.59], ["O", 0.95, 0.49, -1.77], ["O", -1.42, 1.1, -1.2], ["O", -1.33, -1.69, -0.41], ["O", -0.95, -0.63, 1.93], ["O", -0.52, 1.83, 1.46], ["Ge", 2.19, 1.4, -0.77], ["Ge", -2.36, -1.28, 1.01], ["Ge", -0.56, 0.75, -2.75], ["Ge", -0.51, 0.81, 2.93], ["O", 1.53, 2.94, -0.26], ["O", 1.1, -2.85, -1.33], ["Ge", 2.92, -1.21, 1.08], ["Ge", -0.55, -3.23, -0.86], ["O", 1.8, -2.48, 1.54], ["Ge", -3.17, 1.13, -0.83]], "-1, not settled": [["O", 0.66, 1.68, -0.49], ["O", -0.68, -1.96, 0.19], ["O", -0.05, 1.13, 1.77], ["O", 2.11, -0.31, 0.51], ["Ge", 0.28, 0.03, -2.37], ["Ge", -2.35, 0.56, -0.39], ["Ge", 2.56, 1.11, -0.73], ["Ge", -1.91, -1.73, 1.55], ["Ge", 1.03, 2.58, 1.16], ["O", 2.11, 0.3, -2.28], ["O", -0.78, -1.29, 2.84], ["O", -3.04, -0.53, 0.98], ["Ge", -0.05, 0.26, 3.31], ["Ge", 0.0, -3.5, -0.45], ["O", -0.23, -1.49, -3.25], ["O", -3.19, 0.0, -1.88]]}}}, "notes": {"on all the methods": ["Charges from +6 to −2 were calculated, in a supercell of 72 atoms whose images lie 10.0 Å apart. There, at one mean-value k-point, away from Γ, VASP relaxed 76 defect structures with PBEsol, and then, with r²SCAN, the best at each charge that the defect held. A relaxation stops, often at its first step in the second functional, once it is predicted to gain under 4 meV more in the first or 8 meV in the second (16 after its first step), and that gain is counted. One that runs out of steps may have up to 50 meV left. The size correction (after Kumagai and Oba) uses a static permittivity of 5.9 to 6.0 by axis.", "Only its likeliest places were calculated, so a lower one may have been missed.", "A guest that takes a host atom's site, and leaves that atom between the others, can count as this defect too, but the search often misses such forms. The values aren't compared with those of the two as separate defects, which may cost less.", "Only the nearest neighbours are listed, so longer bonds may be left out.", "Every value leaves out spin–orbit coupling, which in r²SCAN hardly changes the host's gap.", "The host was relaxed with its symmetry kept. On a coarser k-mesh that both codes took, VASP's gap with the supercell's PAW files differs from our DFT code's in HSE06 by −0.032 eV (−0.6%), and in DD-RSH-CAM by −0.039 eV (−0.5%).", "DD-RSH-CAM's share of exact exchange comes from the electronic permittivity in r²SCAN, and wasn't made self-consistent. Fitted to the screening in the random-phase approximation on r²SCAN's bands, its inverse range is 1.37 Å⁻¹.", "The search can miss a lower structure. In the quickest 59 settled defects of a random sample, twelve further random starting structures at each charge that they held lowered the least energy at some Fermi level by over 0.1 eV in 8, in r²SCAN's first supercell, and by up to 1.3 eV (26% of that gap). This record's search had no such random structures.", "To scale any error here, 0.1 eV is 1.8% of this crystal's gap in HSE06. The tests and other runs of ours that the methods' notes cite mostly used earlier builds of the programs."], "on r²SCAN": ["The band edges are HSE06's, by our DFT code, 5.5 eV apart, with the top placed by VASP. Aligned by the mean electrostatic potential, HSE06's valence-band top lies 0.88 eV below r²SCAN's, and its conduction-band bottom 0.37 eV above r²SCAN's, whose gap is 4.24 eV with the supercell's settings. Unless it is said below, a deep level stays put while those edges move, so its depth changes by that edge's shift.", "The defect's levels aren't settled, since at a charge of +6 a rearrangement reached the far half of the cell. Started from the same rearrangement, the perfect supercell gains nothing that matters in PBEsol, so the rearrangement is the defect's own, and reaches too far for this cell.", "The study goes on without counting those runs of the defect, so none of the numbers below is settled. As the Fermi level rises through the gap, the defect's charge goes from +5 to +3, then +2, then −1. (+5/+3) lies 0.44 eV above the valence-band top and 5.04 eV below the conduction-band bottom. It takes more than one electron at once (negative U), and there the charge +4 lies 0.55 eV higher. (+3/+2) lies 2.36 eV above the valence-band top and 3.13 eV below the conduction-band bottom. (+2/−1) lies 4.14 eV above the valence-band top and 1.34 eV below the conduction-band bottom. It takes more than one electron at once (negative U), and there the charge +1 lies 0.44 eV higher and 0 lies 0.06 eV higher.", "At a charge of +3, with three unpaired electrons and 97% of the atoms' spin on one Cr, it has 6 O at 2.00 to 2.04 Å, and 2 O atoms have moved 0.7 Å towards it. At a charge of +5, with one unpaired electron and 82% of the atoms' spin on one Cr, it has 4 O at 1.67 to 1.94 Å, and 3 Ge atoms have moved 1.2 to 1.4 Å away from it. At a charge of +2, with four unpaired electrons and 96% of the atoms' spin on one Cr, it has 6 O at 2.02 to 2.40 Å. At a charge of −1, with three unpaired electrons and 92% of the atoms' spin on one Cr, it has 4 O at 1.87 to 2.19 Å, and one O atom has moved 1.7 Å off its site.", "Formation energy, not settled: 1.41 eV with the Fermi level in mid-gap (−7.31 eV at the valence-band top and 2.87 eV at the conduction-band bottom), under the conditions of growth that favour the defect most, with a chemical potential, counted from the element at 0 K, of −2.17 eV for Cr, in equilibrium with elemental Ge and solid Cr₂O₃ from the Materials Project. Where the energy is below zero, the defect would form until it had moved the Fermi level.", "At a charge of +3 the defect can capture an electron from the conduction-band bottom, which frees 3.13 eV. Its luminescence isn't settled, since its levels aren't, so these numbers are only for information. The atoms then move, by 5.7 amu^½ Å in mass-weighted distance, and give 1.31 eV to phonons, so the emission peaks at 1.82 eV. Of that relaxation, 0.33 eV is the correction for the cell's size, mostly for the ions' polarisation beyond it. The motion and its forces are only those within the cell. By the forces that set off that motion, the phonons' mean energy is 40 meV, and so the Huang–Rhys factor is 33. That makes the band 0.54 eV wide at half its height in the cold, and 0.67 eV at 300 K. The two states' parabolas cross 0.63 eV up, which is the classical barrier to capture without light. Any error in HSE06's gap passes into these energies.", "At a charge of +6 and +2 at least one starting structure didn't settle, or moved atoms too far out for this cell, and is left out. Where Cr has a partly filled d or f shell, its levels are less sure, since r²SCAN misplaces such a shell. At a charge of +5 the correction for the cell's size is 6.6 eV. It takes the charge as a point, and hasn't been tested here at so high a charge, so what rests on that state is less sure than usual.", "These further numbers aren't settled. Another state at a charge of +6 isn't counted, since a rearrangement reached the far half of the cell. If it is counted, then by r²SCAN's own states, at +6, +5, +4, +3, +2, +1, 0, −1 and −2, (+6/+3) lies 0.63 eV above the valence-band top.", "The chemical potentials rest on energies at 0 K in r²SCAN, by our DFT code, of the elements, the host and any competing phases, each relaxed within its symmetry and searched for lower magnetic states in small cells. Those phases were picked from lists of known and predicted crystals by earlier calculations and learned potentials' estimates, so one may have been missed. Unmeasured cells that seem to be only the host with a little of the guest weren't counted."], "on HSE06": ["The defect's levels aren't settled, since at a charge of +6 a rearrangement reached the far half of the cell. Started from the same rearrangement, the perfect supercell gains nothing that matters in PBEsol, so the rearrangement is the defect's own, and reaches too far for this cell. The study goes on without counting those runs of the defect, so none of the numbers below is settled.", "Our DFT code then relaxed the perfect cell and 14 of the defect's structures in HSE06, on the same lattice. The perfect cell's atoms moved by up to 0.06 Å, which gained 0.86 eV, and the defect's structures were given the same moves beforehand. The valence-band top and the gap of 5.58 eV are HSE06's by our DFT code for the crystal's own cell, whose atoms were relaxed likewise, but on a k-mesh and with its symmetry kept. That widened the gap by 0.10 eV.", "At each structure's end our DFT code searched for a lower electronic state, with the net spin free. The atoms were held in that search, so it can miss a state that is lower only once they have moved. For the states that count it found none more than 0.03 eV lower.", "At a charge of +6 the defect was also relaxed from the structure and spin that it has in DD-RSH-CAM, which gave no clearly lower state that it holds tightly. At a charge of +5 the defect was also relaxed from the structure and spin that it has in DD-RSH-CAM, which gave no clearly lower state that it holds tightly. At a charge of +4 the defect was also relaxed from the structure and spin that it has in DD-RSH-CAM, which gave no clearly lower state that it holds tightly. At a charge of +2 the defect was also relaxed from the structure and spin that it has in DD-RSH-CAM, which gave no clearly lower state that it holds tightly.", "As the Fermi level rises through the gap, the defect's charge goes from +3 to +2, then 0, then −1. (+3/+2) lies 1.68 eV above the valence-band top and 3.91 eV below the conduction-band bottom. (+2/0) lies 4.48 eV above the valence-band top and 1.11 eV below the conduction-band bottom. It takes more than one electron at once (negative U), and there the charge +1 lies 0.52 eV higher. (0/−1) lies 4.78 eV above the valence-band top and 0.81 eV below the conduction-band bottom.", "Counting from the valence-band top, the study from r²SCAN's energies, in HSE06's gap of 5.49 eV on r²SCAN's structure, has (+5/+3) at 0.44 eV; (+3/+2) at 2.36 eV; (+2/−1) at 4.14 eV.", "At a charge of +3, with three unpaired electrons and 93% of the atoms' spin on one Cr, it has 6 O at 2.00 to 2.04 Å. At a charge of +2, with four unpaired electrons and 92% of the atoms' spin on one Cr, it has 4 O at 1.99 to 2.23 Å. At a charge of 0, with four unpaired electrons and 90% of the atoms' spin on one Cr, it has 3 O at 1.85 to 2.14 Å, and one O atom has moved 1.0 Å off its site. At a charge of −1, with three unpaired electrons and 89% of the atoms' spin on one Cr, it has 4 O at 1.86 to 2.23 Å, and one O atom has moved 1.8 Å off its site.", "The defect's own relaxation in HSE06 gained 0.61 eV at +6, 0.41 eV at +5, 0.18 eV at +4, 0.11 eV at +3, 0.28 eV at +2, 0.06 eV at +1, 0.08 eV at 0, 0.12 eV at −1 and 0.13 eV at −2.", "At a charge of +3 the defect can capture an electron from the conduction-band bottom, which frees 3.91 eV. Its luminescence isn't settled, since its levels aren't, so these numbers are only for information. The atoms then move, by 10.9 amu^½ Å in mass-weighted distance, and give 1.81 eV to phonons, so the emission peaks at 2.10 eV. Of that relaxation, 0.29 eV is the correction for the cell's size, mostly for the ions' polarisation beyond it. The motion and its forces are only those within the cell. By the forces that set off that motion, the phonons' mean energy is 59 meV, and so the Huang–Rhys factor is 31. That makes the band 0.77 eV wide at half its height in the cold, and 0.85 eV at 300 K. The two states' parabolas cross 0.61 eV up, which is the classical barrier to capture without light. Any error in HSE06's gap passes into these energies.", "At a charge of +6 and +2 at least one starting structure didn't settle, or moved atoms too far out for this cell, and is left out. Where Cr has a partly filled d or f shell, its levels are less sure, since its starting structures and spins come from semilocal functionals, and a hybrid too can misplace such a shell.", "These further numbers aren't settled. Another state at a charge of +6 isn't counted, since a rearrangement reached the far half of the cell before the hybrid's own relaxation. If it is counted, then by HSE06's own states, at +6, +5, +4, +3, +2, +1, 0, −1 and −2, (+6/+3) lies 0.21 eV above the valence-band top."], "on DD-RSH-CAM": ["The defect's levels aren't settled, since at a charge of +6 a rearrangement reached the far half of the cell. Started from the same rearrangement, the perfect supercell gains nothing that matters in PBEsol, so the rearrangement is the defect's own, and reaches too far for this cell. The study goes on without counting those runs of the defect, so none of the numbers below is settled.", "Our DFT code then relaxed the perfect cell and twelve of the defect's structures in DD-RSH-CAM, on the same lattice. The perfect cell's atoms moved by up to 0.12 Å, which gained 3.44 eV, and the defect's structures were given the same moves beforehand. The valence-band top and the gap of 8.38 eV are DD-RSH-CAM's by our DFT code for the crystal's own cell, whose atoms were relaxed likewise, but on a k-mesh and with its symmetry kept. That widened the gap by 0.43 eV. DD-RSH-CAM's share of exact exchange falls from 100% at short range to 34% at long range, which is the inverse of the crystal's electronic permittivity, and is half way between at 0.3 Å.", "At each structure's end our DFT code searched for a lower electronic state, with the net spin free. The atoms were held in that search, so it can miss a state that is lower only once they have moved. At a charge of +6 the state that counts is that search's, with opposed moments and no net spin, and lies 1.81 eV below the state with no net spin from which the search began, which is part of its gain on relaxing.", "At a charge of +5 the defect was also relaxed from the structure and spin that it has in HSE06, which gave no clearly lower state that it holds tightly. At a charge of +2 the defect was also relaxed from the structure and spin that it has in HSE06, which gave no clearly lower state that it holds tightly.", "As the Fermi level rises through the gap, the defect's charge goes from +5 to +3, then +2, then 0, then −1. (+5/+3) lies 0.79 eV above the valence-band top and 7.59 eV below the conduction-band bottom. It takes more than one electron at once (negative U), and there the charge +4 lies 0.45 eV higher. (+3/+2) lies 2.86 eV above the valence-band top and 5.52 eV below the conduction-band bottom. (+2/0) lies 6.49 eV above the valence-band top and 1.89 eV below the conduction-band bottom. It takes more than one electron at once (negative U), and there the charge +1 lies 0.88 eV higher. (0/−1) lies 7.28 eV above the valence-band top and 1.10 eV below the conduction-band bottom.", "Counting from the valence-band top, the study from r²SCAN's energies, in HSE06's gap of 5.5 eV, has (+5/+3) at 0.44 eV; (+3/+2) at 2.36 eV; (+2/−1) at 4.14 eV. That puts (+5/+3) 5.04 eV, (+3/+2) 3.13 eV and (+2/−1) 1.34 eV below HSE06's conduction-band bottom.", "At a charge of +5, with one unpaired electron and 91% of the atoms' spin on one Cr and one O, it has 5 O at 1.72 to 2.04 Å, and 3 Ge atoms have moved 1.3 to 1.4 Å off their sites. At a charge of +3, with three unpaired electrons and 94% of the atoms' spin on one Cr, it has 6 O at 2.00 to 2.03 Å. At a charge of +2, with four unpaired electrons and 94% of the atoms' spin on one Cr, it has 4 O at 1.98 to 2.33 Å. At a charge of 0, with four unpaired electrons and 92% of the atoms' spin on one Cr, it has 3 O at 1.86 to 2.16 Å, and one O atom has moved 1.1 Å off its site. At a charge of −1, with three unpaired electrons and 86% of the atoms' spin on one Cr, it has 4 O at 1.87 to 2.22 Å, and one O atom has moved 1.9 Å off its site.", "The defect's own relaxation in DD-RSH-CAM gained 4.30 eV at +6, 1.84 eV at +5, 1.38 eV at +4, 0.38 eV at +3, 0.41 eV at +2, 0.16 eV at +1, 0.27 eV at 0, 0.55 eV at −1 and 0.59 eV at −2.", "At a charge of +3 the defect can capture an electron from the conduction-band bottom, which frees 5.52 eV. Its luminescence isn't settled, since its levels aren't, so these numbers are only for information. The atoms then move, by 12.4 amu^½ Å in mass-weighted distance, and give 1.97 eV to phonons, so the emission peaks at 3.55 eV. Of that relaxation, 0.33 eV is the correction for the cell's size, mostly for the ions' polarisation beyond it. The motion and its forces are only those within the cell. By the forces that set off that motion, the phonons' mean energy is 66 meV, and so the Huang–Rhys factor is 30. That makes the band 0.85 eV wide at half its height in the cold, and 0.92 eV at 300 K. The two states' parabolas cross 1.6 eV up, which is the classical barrier to capture without light. Any error in DD-RSH-CAM's gap passes into these energies.", "At a charge of +6 and +2 at least one starting structure didn't settle, or moved atoms too far out for this cell, and is left out. Where Cr has a partly filled d or f shell, its levels are less sure, since its starting structures and spins come from semilocal functionals, and a hybrid too can misplace such a shell. At a charge of +5 the correction for the cell's size is 5.9 eV. It takes the charge as a point, and hasn't been tested here at so high a charge, so what rests on that state is less sure than usual.", "These further numbers aren't settled. Another state at a charge of +6 isn't counted, since a rearrangement reached the far half of the cell before the hybrid's own relaxation. If it is counted, then by DD-RSH-CAM's own states, at +6, +5, +4, +3, +2, +1, 0, −1 and −2, (+6/+5) lies 0.31 eV above the valence-band top."]}, "run_times": ["HSE06 single point, with a search for lower states, in our DFT code, 2 runs (72 to 73 atoms): 205 to 887 s each on 8 vCPUs (AMD EPYC, Intel Xeon).", "HSE06 relaxation, with a search for lower states, in our DFT code, 16 runs (72 to 73 atoms): 194 to 3,366 s each on 8 vCPUs (AMD EPYC, Intel Xeon).", "HSE06 band edges of the host in our DFT code (9 atoms): 13 s on 16 vCPUs (AMD EPYC).", "HSE06 relaxation of the host's own cell in our DFT code (9 atoms): 27 s on 8 vCPUs (AMD EPYC).", "HSE06 band edges of the host in our DFT code (9 atoms): 71 s on 8 vCPUs (Intel Xeon).", "DD-RSH-CAM single point, with a search for lower states, in our DFT code, 2 runs (72 to 73 atoms): 363 to 1,640 s each on 8 vCPUs (AMD EPYC, Intel Xeon).", "DD-RSH-CAM relaxation, with a search for lower states, in our DFT code, 14 runs (72 to 73 atoms): 320 to 22,891 s each on 8 vCPUs (AMD EPYC, Intel Xeon).", "DD-RSH-CAM band edges of the host in our DFT code (9 atoms): 24 s on 16 vCPUs (AMD EPYC).", "DD-RSH-CAM relaxation of the host's own cell in our DFT code (9 atoms): 123 s on 8 vCPUs (Intel Xeon).", "DD-RSH-CAM band edges of the host in our DFT code (9 atoms): 52 s on 8 vCPUs (Intel Xeon)."]}